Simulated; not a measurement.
{"series": "A molecule breaks one of a surface atom's bonds (the etchant: H₂O; the surface: β-Si₃N₄(0001) with 6.0 NH₂ and 6.0 NH per nm²; the site: 1; the bond: to *N (a back bond); the atom's end groups: F₃; the atom's bonds to the solid: 1; the earlier steps: 2 × HF)", "what_changes": "the proton's relay", "about": "These values are gathered from the members' own records, and the series may have further members that aren't given here. A pair of members is compared in the methods that have both. The methods disagree on it if two put it in opposite orders, each by more than any stated margin, and it's otherwise too close to tell if one is within that margin. Signs are counted likewise. A percentage is null where the mean size is within the margin. Agreement between methods doesn't show that they're right.", "quantities": [{"quantity": "the barrier from the lowest earlier minimum on the surface to the saddle, in eV", "methods_and_checks": ["Plane-wave PAW DFT on slabs in the DFT code, with no zero-point terms. A learned potential proposed the structures, r²SCAN+rVV10 converged them, and any other method is a single point on those. Where 17 saddles from the same search were set against experiments, mostly for small molecules on silicon and metals, r²SCAN+rVV10's energy from the gas was off by 0.38 eV on average (70% of their mean size), and too low in 16. Against seven measured activation energies of eliminations from silanes, halodisilanes and germanes in the gas, r²SCAN+rVV10 with zero-point terms was off by 0.18 eV on average (8%), and missed our mark on the changes between like reactions (0.28 eV off, or about 100% of their mean size). On those molecules ωB97M-V (7%) and CCSD(T) (5%) met our marks. The highest step of one atom's removal didn't predict the measured activation energies of eight whole etches of Si and SiO₂, and missed our mark. Three of those, all by halogens or their atoms, had a stage for which no path to a stable product was found, and the other five were off by 0.8 eV on average (about 80%). RPBE has no dispersion term, so can put a state that dispersion binds, as it does a large adsorbed molecule, far too high. The methods' agreement is therefore also counted without it. A value “on a cluster” is a hybrid's on the slab, corrected to the named method on a cluster that is cut from it, and so isn't independent of that hybrid's."], "members": [{"member": "H₂O", "note": "Its own record lists a doubt. It counts from a form of the surface 0.13 eV below the prepared one.", "r²SCAN+rVV10": 0.98, "CCSD(T) on a cluster": 1.27, "HSE06-D3(BJ)": 1.15, "rev-vdW-DF2": 0.98, "RPBE": 1.38, "ωB97M-V": 1.2}, {"member": "none", "note": "Its own record lists a doubt. It counts from a form of the surface 0.13 eV below the prepared one.", "r²SCAN+rVV10": 1.11, "CCSD(T) on a cluster": 1.25, "HSE06-D3(BJ)": 1.18, "rev-vdW-DF2": 1.07, "RPBE": 1.08, "ωB97M-V": 1.21}], "agreement": {"margin": 0.03, "all methods but CCSD(T) on a cluster and RPBE": {"on_each_member's_sign": {"agree": 2, "disagree": 0}, "on_each_pair's_order": {"agree": 0, "disagree": 0, "too_close_to_tell": 1}}, "all methods": {"on_each_member's_sign": {"agree": 2, "disagree": 0}, "on_each_pair's_order": {"agree": 0, "disagree": 1}}, "HSE06-D3(BJ) against r²SCAN+rVV10": {"on_each_member's_sign": {"agree": 2, "disagree": 0}, "on_each_pair's_order": {"agree": 0, "disagree": 0, "too_close_to_tell": 1}, "mean_difference": 0.12, "mean_absolute_difference_as_percent_of_the_mean_size": 11.5, "mean_absolute_difference_in_changes_between_members_as_percent_of_their_mean_size": 76.9}, "rev-vdW-DF2 against r²SCAN+rVV10": {"on_each_member's_sign": {"agree": 2, "disagree": 0}, "on_each_pair's_order": {"agree": 1, "disagree": 0}, "mean_difference": -0.02, "mean_absolute_difference_as_percent_of_the_mean_size": 1.9, "mean_absolute_difference_in_changes_between_members_as_percent_of_their_mean_size": 30.8}, "ωB97M-V against r²SCAN+rVV10": {"on_each_member's_sign": {"agree": 2, "disagree": 0}, "on_each_pair's_order": {"agree": 0, "disagree": 0, "too_close_to_tell": 1}, "mean_difference": 0.16, "mean_absolute_difference_as_percent_of_the_mean_size": 15.3, "mean_absolute_difference_in_changes_between_members_as_percent_of_their_mean_size": 92.3}, "CCSD(T) on a cluster against r²SCAN+rVV10": {"on_each_member's_sign": {"agree": 2, "disagree": 0}, "on_each_pair's_order": {"agree": 0, "disagree": 0, "too_close_to_tell": 1}, "mean_difference": 0.215, "mean_absolute_difference_as_percent_of_the_mean_size": 20.6, "mean_absolute_difference_in_changes_between_members_as_percent_of_their_mean_size": 115.4}, "RPBE against r²SCAN+rVV10": {"on_each_member's_sign": {"agree": 2, "disagree": 0}, "on_each_pair's_order": {"agree": 0, "disagree": 1}, "mean_difference": 0.185, "mean_absolute_difference_as_percent_of_the_mean_size": 20.6, "mean_absolute_difference_in_changes_between_members_as_percent_of_their_mean_size": 330.8}}}, {"quantity": "the largest rise on the whole way from the reactants to the products, any desorption included, in eV", "methods_and_checks": ["Plane-wave PAW DFT on slabs in the DFT code, with no zero-point terms. A learned potential proposed the structures, r²SCAN+rVV10 converged them, and any other method is a single point on those. Where 17 saddles from the same search were set against experiments, mostly for small molecules on silicon and metals, r²SCAN+rVV10's energy from the gas was off by 0.38 eV on average (70% of their mean size), and too low in 16. Against seven measured activation energies of eliminations from silanes, halodisilanes and germanes in the gas, r²SCAN+rVV10 with zero-point terms was off by 0.18 eV on average (8%), and missed our mark on the changes between like reactions (0.28 eV off, or about 100% of their mean size). On those molecules ωB97M-V (7%) and CCSD(T) (5%) met our marks. The highest step of one atom's removal didn't predict the measured activation energies of eight whole etches of Si and SiO₂, and missed our mark. Three of those, all by halogens or their atoms, had a stage for which no path to a stable product was found, and the other five were off by 0.8 eV on average (about 80%). RPBE has no dispersion term, so can put a state that dispersion binds, as it does a large adsorbed molecule, far too high. The methods' agreement is therefore also counted without it. A value “on a cluster” is a hybrid's on the slab, corrected to the named method on a cluster that is cut from it, and so isn't independent of that hybrid's."], "members": [{"member": "H₂O", "note": "Its own record lists a doubt. It counts from a form of the surface 0.13 eV below the prepared one. It includes the relay's own desorption.", "r²SCAN+rVV10": 1.44, "CCSD(T) on a cluster": 1.28, "HSE06-D3(BJ)": 1.38, "rev-vdW-DF2": 1.23, "RPBE": 1.38, "ωB97M-V": 1.37}, {"member": "none", "note": "Its own record lists a doubt. It counts from a form of the surface 0.13 eV below the prepared one.", "r²SCAN+rVV10": 1.11, "CCSD(T) on a cluster": 1.25, "HSE06-D3(BJ)": 1.18, "rev-vdW-DF2": 1.07, "RPBE": 1.08, "ωB97M-V": 1.21}], "agreement": {"margin": 0.03, "all methods but CCSD(T) on a cluster and RPBE": {"on_each_member's_sign": {"agree": 2, "disagree": 0}, "on_each_pair's_order": {"agree": 1, "disagree": 0}}, "all methods": {"on_each_member's_sign": {"agree": 2, "disagree": 0}, "on_each_pair's_order": {"agree": 0, "disagree": 0, "too_close_to_tell": 1}}, "HSE06-D3(BJ) against r²SCAN+rVV10": {"on_each_member's_sign": {"agree": 2, "disagree": 0}, "on_each_pair's_order": {"agree": 1, "disagree": 0}, "mean_difference": 0.005, "mean_absolute_difference_as_percent_of_the_mean_size": 5.1, "mean_absolute_difference_in_changes_between_members_as_percent_of_their_mean_size": 39.4}, "rev-vdW-DF2 against r²SCAN+rVV10": {"on_each_member's_sign": {"agree": 2, "disagree": 0}, "on_each_pair's_order": {"agree": 1, "disagree": 0}, "mean_difference": -0.125, "mean_absolute_difference_as_percent_of_the_mean_size": 9.8, "mean_absolute_difference_in_changes_between_members_as_percent_of_their_mean_size": 51.5}, "ωB97M-V against r²SCAN+rVV10": {"on_each_member's_sign": {"agree": 2, "disagree": 0}, "on_each_pair's_order": {"agree": 1, "disagree": 0}, "mean_difference": 0.015, "mean_absolute_difference_as_percent_of_the_mean_size": 6.7, "mean_absolute_difference_in_changes_between_members_as_percent_of_their_mean_size": 51.5}, "CCSD(T) on a cluster against r²SCAN+rVV10": {"on_each_member's_sign": {"agree": 2, "disagree": 0}, "on_each_pair's_order": {"agree": 0, "disagree": 0, "too_close_to_tell": 1}, "mean_difference": -0.01, "mean_absolute_difference_as_percent_of_the_mean_size": 11.8, "mean_absolute_difference_in_changes_between_members_as_percent_of_their_mean_size": 90.9}, "RPBE against r²SCAN+rVV10": {"on_each_member's_sign": {"agree": 2, "disagree": 0}, "on_each_pair's_order": {"agree": 1, "disagree": 0}, "mean_difference": -0.045, "mean_absolute_difference_as_percent_of_the_mean_size": 3.5, "mean_absolute_difference_in_changes_between_members_as_percent_of_their_mean_size": 9.1}}}, {"quantity": "the saddle's energy from the gas, in eV", "methods_and_checks": ["Plane-wave PAW DFT on slabs in the DFT code, with no zero-point terms. A learned potential proposed the structures, r²SCAN+rVV10 converged them, and any other method is a single point on those. Where 17 saddles from the same search were set against experiments, mostly for small molecules on silicon and metals, r²SCAN+rVV10's energy from the gas was off by 0.38 eV on average (70% of their mean size), and too low in 16. Against seven measured activation energies of eliminations from silanes, halodisilanes and germanes in the gas, r²SCAN+rVV10 with zero-point terms was off by 0.18 eV on average (8%), and missed our mark on the changes between like reactions (0.28 eV off, or about 100% of their mean size). On those molecules ωB97M-V (7%) and CCSD(T) (5%) met our marks. The highest step of one atom's removal didn't predict the measured activation energies of eight whole etches of Si and SiO₂, and missed our mark. Three of those, all by halogens or their atoms, had a stage for which no path to a stable product was found, and the other five were off by 0.8 eV on average (about 80%). RPBE has no dispersion term, so can put a state that dispersion binds, as it does a large adsorbed molecule, far too high. The methods' agreement is therefore also counted without it. A value “on a cluster” is a hybrid's on the slab, corrected to the named method on a cluster that is cut from it, and so isn't independent of that hybrid's."], "members": [{"member": "H₂O", "note": "Its own record lists a doubt. It counts from a form of the surface 0.13 eV below the prepared one.", "r²SCAN+rVV10": -0.21, "CCSD(T) on a cluster": 0.21, "HSE06-D3(BJ)": 0.05, "rev-vdW-DF2": -0.09, "RPBE": 0.99, "ωB97M-V": 0.12}, {"member": "none", "note": "Its own record lists a doubt. It counts from a form of the surface 0.13 eV below the prepared one.", "r²SCAN+rVV10": 0.52, "CCSD(T) on a cluster": 0.74, "HSE06-D3(BJ)": 0.66, "rev-vdW-DF2": 0.57, "RPBE": 1.02, "ωB97M-V": 0.68}], "agreement": {"margin": 0.03, "all methods but CCSD(T) on a cluster and RPBE": {"on_each_member's_sign": {"agree": 1, "disagree": 1}, "on_each_pair's_order": {"agree": 1, "disagree": 0}}, "all methods": {"on_each_member's_sign": {"agree": 1, "disagree": 1}, "on_each_pair's_order": {"agree": 0, "disagree": 0, "too_close_to_tell": 1}}, "HSE06-D3(BJ) against r²SCAN+rVV10": {"on_each_member's_sign": {"agree": 1, "disagree": 1}, "on_each_pair's_order": {"agree": 1, "disagree": 0}, "mean_difference": 0.2, "mean_absolute_difference_as_percent_of_the_mean_size": 54.8, "mean_absolute_difference_in_changes_between_members_as_percent_of_their_mean_size": 16.4}, "rev-vdW-DF2 against r²SCAN+rVV10": {"on_each_member's_sign": {"agree": 2, "disagree": 0}, "on_each_pair's_order": {"agree": 1, "disagree": 0}, "mean_difference": 0.085, "mean_absolute_difference_as_percent_of_the_mean_size": 23.3, "mean_absolute_difference_in_changes_between_members_as_percent_of_their_mean_size": 9.6}, "ωB97M-V against r²SCAN+rVV10": {"on_each_member's_sign": {"agree": 1, "disagree": 1}, "on_each_pair's_order": {"agree": 1, "disagree": 0}, "mean_difference": 0.245, "mean_absolute_difference_as_percent_of_the_mean_size": 67.1, "mean_absolute_difference_in_changes_between_members_as_percent_of_their_mean_size": 23.3}, "CCSD(T) on a cluster against r²SCAN+rVV10": {"on_each_member's_sign": {"agree": 1, "disagree": 1}, "on_each_pair's_order": {"agree": 1, "disagree": 0}, "mean_difference": 0.32, "mean_absolute_difference_as_percent_of_the_mean_size": 87.7, "mean_absolute_difference_in_changes_between_members_as_percent_of_their_mean_size": 27.4}, "RPBE against r²SCAN+rVV10": {"on_each_member's_sign": {"agree": 1, "disagree": 1}, "on_each_pair's_order": {"agree": 0, "disagree": 0, "too_close_to_tell": 1}, "mean_difference": 0.85, "mean_absolute_difference_as_percent_of_the_mean_size": 232.9, "mean_absolute_difference_in_changes_between_members_as_percent_of_their_mean_size": 95.9}}}, {"quantity": "the adsorption energy, in eV", "methods_and_checks": ["Plane-wave PAW DFT on slabs in the DFT code, with no zero-point terms. A learned potential proposed the structures, r²SCAN+rVV10 converged them, and any other method is a single point on those. Where 17 saddles from the same search were set against experiments, mostly for small molecules on silicon and metals, r²SCAN+rVV10's energy from the gas was off by 0.38 eV on average (70% of their mean size), and too low in 16. Against seven measured activation energies of eliminations from silanes, halodisilanes and germanes in the gas, r²SCAN+rVV10 with zero-point terms was off by 0.18 eV on average (8%), and missed our mark on the changes between like reactions (0.28 eV off, or about 100% of their mean size). On those molecules ωB97M-V (7%) and CCSD(T) (5%) met our marks. The highest step of one atom's removal didn't predict the measured activation energies of eight whole etches of Si and SiO₂, and missed our mark. Three of those, all by halogens or their atoms, had a stage for which no path to a stable product was found, and the other five were off by 0.8 eV on average (about 80%). RPBE has no dispersion term, so can put a state that dispersion binds, as it does a large adsorbed molecule, far too high. The methods' agreement is therefore also counted without it. A value “on a cluster” is a hybrid's on the slab, corrected to the named method on a cluster that is cut from it, and so isn't independent of that hybrid's."], "members": [{"member": "H₂O", "note": "Its own record lists a doubt. It counts from a form of the surface 0.13 eV below the prepared one.", "r²SCAN+rVV10": -1.19, "CCSD(T) on a cluster": -1.06, "HSE06-D3(BJ)": -1.1, "rev-vdW-DF2": -1.07, "RPBE": -0.39, "ωB97M-V": -1.08}, {"member": "none", "note": "Its own record lists a doubt. It counts from a form of the surface 0.13 eV below the prepared one.", "CCSD(T) on a cluster": -0.52, "HSE06-D3(BJ)": -0.53, "rev-vdW-DF2": -0.5, "RPBE": -0.06, "ωB97M-V": -0.53}]}, {"quantity": "the reaction energy, in eV", "methods_and_checks": ["Plane-wave PAW DFT on slabs in the DFT code, with no zero-point terms. A learned potential proposed the structures, r²SCAN+rVV10 converged them, and any other method is a single point on those. Where 17 saddles from the same search were set against experiments, mostly for small molecules on silicon and metals, r²SCAN+rVV10's energy from the gas was off by 0.38 eV on average (70% of their mean size), and too low in 16. Against seven measured activation energies of eliminations from silanes, halodisilanes and germanes in the gas, r²SCAN+rVV10 with zero-point terms was off by 0.18 eV on average (8%), and missed our mark on the changes between like reactions (0.28 eV off, or about 100% of their mean size). On those molecules ωB97M-V (7%) and CCSD(T) (5%) met our marks. The highest step of one atom's removal didn't predict the measured activation energies of eight whole etches of Si and SiO₂, and missed our mark. Three of those, all by halogens or their atoms, had a stage for which no path to a stable product was found, and the other five were off by 0.8 eV on average (about 80%). RPBE has no dispersion term, so can put a state that dispersion binds, as it does a large adsorbed molecule, far too high. The methods' agreement is therefore also counted without it. A value “on a cluster” is a hybrid's on the slab, corrected to the named method on a cluster that is cut from it, and so isn't independent of that hybrid's. A relay comes back unchanged, so it can't change this energy. Any differences here only show which forms of the surface and the product each case's search found."], "members": [{"member": "H₂O", "note": "Its own record lists a doubt. It counts from a form of the surface 0.13 eV below the prepared one.", "r²SCAN+rVV10": -0.22, "CCSD(T) on a cluster": -0.27, "HSE06-D3(BJ)": -0.15, "rev-vdW-DF2": -0.26, "RPBE": -0.7, "ωB97M-V": -0.16}, {"member": "none", "note": "Its own record lists a doubt. It counts from a form of the surface 0.13 eV below the prepared one.", "r²SCAN+rVV10": -0.21, "CCSD(T) on a cluster": -0.26, "HSE06-D3(BJ)": -0.12, "rev-vdW-DF2": -0.25, "RPBE": -0.69, "ωB97M-V": -0.17}], "agreement": {"margin": 0.03, "all methods but CCSD(T) on a cluster and RPBE": {"on_each_member's_sign": {"agree": 2, "disagree": 0}, "on_each_pair's_order": {"agree": 0, "disagree": 0, "too_close_to_tell": 1}}, "all methods": {"on_each_member's_sign": {"agree": 2, "disagree": 0}, "on_each_pair's_order": {"agree": 0, "disagree": 0, "too_close_to_tell": 1}}, "HSE06-D3(BJ) against r²SCAN+rVV10": {"on_each_member's_sign": {"agree": 2, "disagree": 0}, "on_each_pair's_order": {"agree": 0, "disagree": 0, "too_close_to_tell": 1}, "mean_difference": 0.08, "mean_absolute_difference_as_percent_of_the_mean_size": 37.2, "mean_absolute_difference_in_changes_between_members_as_percent_of_their_mean_size": null}, "rev-vdW-DF2 against r²SCAN+rVV10": {"on_each_member's_sign": {"agree": 2, "disagree": 0}, "on_each_pair's_order": {"agree": 0, "disagree": 0, "too_close_to_tell": 1}, "mean_difference": -0.04, "mean_absolute_difference_as_percent_of_the_mean_size": 18.6, "mean_absolute_difference_in_changes_between_members_as_percent_of_their_mean_size": null}, "ωB97M-V against r²SCAN+rVV10": {"on_each_member's_sign": {"agree": 2, "disagree": 0}, "on_each_pair's_order": {"agree": 0, "disagree": 0, "too_close_to_tell": 1}, "mean_difference": 0.05, "mean_absolute_difference_as_percent_of_the_mean_size": 23.3, "mean_absolute_difference_in_changes_between_members_as_percent_of_their_mean_size": null}, "CCSD(T) on a cluster against r²SCAN+rVV10": {"on_each_member's_sign": {"agree": 2, "disagree": 0}, "on_each_pair's_order": {"agree": 0, "disagree": 0, "too_close_to_tell": 1}, "mean_difference": -0.05, "mean_absolute_difference_as_percent_of_the_mean_size": 23.3, "mean_absolute_difference_in_changes_between_members_as_percent_of_their_mean_size": null}, "RPBE against r²SCAN+rVV10": {"on_each_member's_sign": {"agree": 2, "disagree": 0}, "on_each_pair's_order": {"agree": 0, "disagree": 0, "too_close_to_tell": 1}, "mean_difference": -0.48, "mean_absolute_difference_as_percent_of_the_mean_size": 223.3, "mean_absolute_difference_in_changes_between_members_as_percent_of_their_mean_size": null}}}]}